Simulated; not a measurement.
{"formula": "Fe4Pd15Te", "space_group": "P4/mmm", "property": "electric field gradients and quadrupole couplings", "method": {"name": "r²SCAN", "program": "our DFT code", "known_error": "In our tests on 74 crystals, none a known magnet or with a U, 83 quadrupole couplings lay typically 10% from the measured ones, but small ones can be far off, and in four salts with nearly degenerate d orbitals Fe's Mössbauer splittings were mostly 1.6 to 3 times too large."}, "notes": ["The gradients are for atoms at rest. Vzz is the tensor's principal value of largest size. A coupling is the size of eQVzz/h, for the isotope's tabulated quadrupole moment Q (Stone, IAEA, INDC(NDS)-0833, 2021). A site's number counts its element's sites in the structure's order.", "Spin–orbit coupling is left out, which can move the gradients at and beside Te. In our tests it moved some heavy elements' by next to nothing, and Bi's in Bi₂Se₃ by over half.", "The gradients are those of the magnetic state, whose order, uneven filling of the orbitals or slight distortion can give a site a gradient or an asymmetry that the structure's symmetry forbids. Where it makes a site's atoms differ, the largest is given. An NQR line leaves out the hyperfine field of that order, which would split it.", "The remaining notes are on the crystal's structure and ground state.", "r²SCAN can give a metal moments that are too large, or that the real one lacks, and can choose the wrong order."], "caution": "Some of these results are doubtful; see the notes after them.", "values": {"sites": {"Fe1": {"Vzz_1e21_V_per_m2": -0.37, "asymmetry": 0.0}, "Fe2": {"Vzz_1e21_V_per_m2": -0.41, "asymmetry": 0.0}, "Pd1": {"Vzz_1e21_V_per_m2": -7.74, "asymmetry": 0.0, "Vzz_axis": "along c", "isotope": "105Pd", "quadrupole_coupling_size_MHz": 124, "highest_NQR_line_MHz": 37.1}, "Pd2": {"Vzz_1e21_V_per_m2": -2.73, "asymmetry": 0.04, "Vzz_axis": "at right angles to c", "isotope": "105Pd", "quadrupole_coupling_size_MHz": 43.6, "highest_NQR_line_MHz": 13.1}, "Pd3": {"Vzz_1e21_V_per_m2": -3.49, "asymmetry": 0.0, "Vzz_axis": "along c", "isotope": "105Pd", "quadrupole_coupling_size_MHz": 55.7, "highest_NQR_line_MHz": 16.7}, "Pd4": {"Vzz_1e21_V_per_m2": -2.27, "asymmetry": 0.0, "Vzz_axis": "along c", "isotope": "105Pd", "quadrupole_coupling_size_MHz": 36.2, "highest_NQR_line_MHz": 10.9}, "Pd5": {"Vzz_1e21_V_per_m2": -6.01, "asymmetry": 0.31, "Vzz_axis": "at right angles to c", "isotope": "105Pd", "quadrupole_coupling_size_MHz": 95.8, "highest_NQR_line_MHz": 28.2}, "Pd6": {"Vzz_1e21_V_per_m2": -2.84, "asymmetry": 0.03, "Vzz_axis": "at right angles to c", "isotope": "105Pd", "quadrupole_coupling_size_MHz": 45.3, "highest_NQR_line_MHz": 13.6}, "Te": {"Vzz_1e21_V_per_m2": 9.61, "asymmetry": 0.0}}}, "structure": {"cell": {"a": 3.899, "c": 19.558}, "sites": [["Fe", "2g", 0, 0, 0.2074], ["Fe", "2g", 0, 0, 0.4023], ["Pd", "1c", 0.5, 0.5, 0], ["Pd", "2e", 0, 0.5, 0.5], ["Pd", "2h", 0.5, 0.5, 0.2081], ["Pd", "2h", 0.5, 0.5, 0.4027], ["Pd", "4i", 0, 0.5, 0.1112], ["Pd", "4i", 0, 0.5, 0.3056], ["Te", "1a", 0, 0, 0]], "relaxed_in": "r²SCAN", "starting_structure": "a calculated one from the Alexandria database"}, "ground_state": {"method": "r²SCAN", "program": "our DFT code", "energy_above_hull_meV_per_atom": 32, "magnetic_order": "ferromagnetic", "kind_of_order_is_decided_in_this_method": false}, "notes_on_the_results": {"notes": ["By Löwdin's projections, Pd1's d orbitals hold 9.39 electrons, and dxy + dx²−y² − (dxz + dyz)/2 − dz² is −0.11, with z along the axis of Vzz; Pd3's d orbitals hold 9.36 electrons, and dxy + dx²−y² − (dxz + dyz)/2 − dz² is 0.00, with z along the axis of Vzz; Pd5's d orbitals hold 9.39 electrons, and dxy + dx²−y² − (dxz + dyz)/2 − dz² is −0.03, with z along the axis of Vzz. These counts move charge from anions to cations, so they compare only between sites with like neighbours, and to about 0.03 electron. A positive imbalance makes Vzz more positive, but uneven p orbitals, which aren't counted, often outweigh it.", "The gradient at Pd1, Pd2, Pd3, Pd4, Pd5 and Pd6 is what is left of large parts that cancel. In our repeats of gradients over 0.3 × 10²¹ V/m² that passed our other checks, our DFT code's and VASP's sizes differed by over a quarter at 3 of 36 sites of Pd and 12 of 55 of Pt.", "At Fe1, Fe2 and Te, a coarser mesh of k-points may change the gradient by up to a quarter, or by 0.04 × 10²¹ V/m² where it is small.", "The remaining notes are on the crystal's structure and ground state.", "The magnetic order is undecided, since the lowest states are too close to rank with confidence."]}, "run_times": {"this_property": ["Our DFT code, r²SCAN single point with electric field gradients, 2 runs (20 atoms, spin-polarised): 75 s (324 k-points) and 3.0 min (676 k-points) on 16 vCPUs (Intel Xeon).", "Our DFT code, r²SCAN single point (20 atoms, 784 k-points, spin-polarised): 4.1 min on 16 vCPUs (Intel Xeon).", "Together these used 2.2 vCPU-hours."]}}